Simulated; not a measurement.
{"about": "The threshold displacement energy is the least kinetic energy that one atom of a crystal has to be given for a defect to be left behind. It decides which ions and electrons damage the crystal in plasma etching, ion implantation and electron microscopy, and it depends strongly on the direction of the kick.", "case": "S, bonded to 3 Mo, in MoS2 (2H structure), kicked in one direction (random direction 3, along [0.7 0.3 −1 0.48], 31° from pointing at a bonded neighbour)", "series": ["Displacing S, bonded to 3 Mo, in MoS2 (2H structure), as the kick's direction (indexed in hexagonal axes) changes", "Displacing an atom X, bonded to 3 A, in crystals AX2 of the 2H structure, with the kick's direction fixed (random direction 3, along [0.7 0.3 −1 0.48], 31° from pointing at a bonded neighbour), as the crystal changes"], "method": "Born–Oppenheimer molecular dynamics in r²SCAN, in VASP (plane waves to 300 eV, the PAW files Mo_pv, S, the Γ point alone, no spin, and Gaussian smearing of 0.1 eV), in a cell of 150 atoms at the lattice constants of r²SCAN+rVV10. One atom of the relaxed crystal is given the kick, and our own velocity Verlet integrator moves the atoms on VASP's forces. Friction on the half of the atoms that lie farthest from the kick stands in for the rest of the crystal. A trajectory ends once every atom is back on a site of its own element, though not necessarily its first one, or once the damage has stopped changing. What is left is then relaxed, and counts as damage if an atom is still out of place and the cell lies over 0.5 eV above the perfect one. The kick is raised in strides of 20%, or more while no atom gets far, and the first stride that leaves damage is halved. Where an atom first went over 1.8 bonds and came back, at under two thirds of the threshold, the kicks 9.5% on either side are tried too. This is the bulk crystal, in which the next layer stops an atom that would leave a monolayer.", "limits": "The nuclei are classical and start at rest, with no thermal or zero-point motion, which would blur the threshold. The electrons stay in their lowest state without spin, so excited states and doping play no part. The cell as a whole is neutral, though a vacancy and an interstitial in it can take opposite charges. Damage counts as lasting if it's still there at the end, however small the barrier to its healing, so much of it may not survive at room temperature. A stronger kick doesn't always leave more damage, and a narrow window of damage can be missed between the kicks that were tried, or below them.", "tests_of_the_method": "The cell's size, the friction and the rules for ending a trajectory were tested without DFT, on 180 thresholds in eight classical models of Si, diamond, SiC, GaN, CdTe, quartz and MgO, against longer runs in cells of about 4,000 atoms with no friction, and with the damage relaxed in both. Of the thresholds for any damage, 60% were the same and 86% within 20%, but 8% differed by over a factor of 1.5, and those for a vacancy and an interstitial did about as well. In the same models a search in steps of 9.5% found a lower window of damage in a tenth of the cases, a median 30% lower. The PAW files' errors at short range are from two free atoms' energy in r²SCAN, in VASP at 400 eV, less that with all electrons, in PySCF. Of 24 relaxed vacancy–interstitial pairs that were drawn at random (in Al2O3, AlN, GaAs, Ge, MgO, Si3N4, SiC, SiGe, SiO2), and run for 0.5 ps at about 250 K, 24 lasted. ", "lab_check": "In crystals of this sort these thresholds haven't been checked against measurements. In oxides, the same method's least thresholds for O came out 60% and 72% under two measured ones.", "crystal_in_r²SCAN": {"name": "MoS2 (2H structure)", "axes_in_which_directions_are_indexed_Å": {"a": [3.173, 0.0, 0.0], "b": [-1.587, 2.748, 0.0], "c": [0.0, 0.0, 12.435]}, "volume_per_atom_Å³": 18.07, "masses_Da": {"Mo": 95.95, "S": 32.06}, "shortest_distance_between_the_supercell's_images_Å": 15.0, "the_struck_atom's_bonds_Å": {"Mo": [2.4, 2.4, 2.4]}, "note": "The cell, and so its axes and volume, are r²SCAN+rVV10's.", "the_struck_atom's_Bader_charge": -0.61, "mean_Bader_charges": {"Mo": 1.22, "S": -0.61}}, "direction": {"name": "random direction 3, along [0.7 0.3 −1 0.48], 31° from pointing at a bonded neighbour", "unit_vector": [0.431, 0.462, 0.775], "atoms_near_its_line": [{"element": "Mo", "ahead_Å": 1.46, "aside_Å": 1.9}, {"element": "Mo", "ahead_Å": 2.05, "aside_Å": 1.25}, {"element": "S", "ahead_Å": 2.41, "aside_Å": 1.96}, {"element": "Mo", "ahead_Å": 3.42, "aside_Å": 2.04}, {"element": "S", "ahead_Å": 3.78, "aside_Å": 2.34}, {"element": "S", "ahead_Å": 4.36, "aside_Å": 0.83}]}, "threshold_displacement_energy_in_r²SCAN": {"for_any_lasting_damage": {"eV": 49.1, "between_eV": [46.9, 51.4]}, "for_a_vacancy_and_an_interstitial": {"eV": 49.1, "between_eV": [46.9, 51.4]}, "about": "Each is the middle of the two kicks that it lies between. The second needs an empty site: one that is left over when as many sites as possible are each given an atom of their own, within 0.8 of their shortest bond, or 0.65 for an atom of another element that has a nearer site. The second is usually sought up to three times the first, or 153 eV. The first also counts switched bonds and swapped atoms, if they cost over 0.5 eV. Either counts damage among any of the crystal's elements, and not only the struck one."}, "kicks_tried_in_r²SCAN": [{"kick_eV": 6.91, "outcome": "no damage: the crystal healed", "farthest_move_of_the_struck_atom_Å": 0.79, "most_kinetic_energy_of_another_atom_eV": 1.9, "fs": 30, "steps": 12, "drift_in_energy_as_percent_of_the_kick": -0.5}, {"kick_eV": 11.9, "outcome": "no damage: the crystal healed", "farthest_move_of_the_struck_atom_Å": 1.01, "most_kinetic_energy_of_another_atom_eV": 3.3, "fs": 74, "steps": 28, "drift_in_energy_as_percent_of_the_kick": -0.2}, {"kick_eV": 20.6, "outcome": "no damage: the crystal healed", "farthest_move_of_the_struck_atom_Å": 2.25, "most_kinetic_energy_of_another_atom_eV": 5.3, "fs": 297, "steps": 79, "drift_in_energy_as_percent_of_the_kick": 0.0}, {"kick_eV": 24.8, "outcome": "no damage: the crystal healed", "farthest_move_of_the_struck_atom_Å": 2.22, "most_kinetic_energy_of_another_atom_eV": 6.3, "fs": 388, "steps": 111, "drift_in_energy_as_percent_of_the_kick": -0.9}, {"kick_eV": 29.7, "outcome": "no damage: the crystal healed", "farthest_move_of_the_struck_atom_Å": 2.51, "most_kinetic_energy_of_another_atom_eV": 7.2, "fs": 292, "steps": 103, "drift_in_energy_as_percent_of_the_kick": -0.2}, {"kick_eV": 35.7, "outcome": "no damage: the crystal healed", "farthest_move_of_the_struck_atom_Å": 2.85, "most_kinetic_energy_of_another_atom_eV": 8.1, "fs": 266, "steps": 94, "drift_in_energy_as_percent_of_the_kick": -0.3}, {"kick_eV": 42.8, "outcome": "no damage: the crystal healed, after 2 S atoms had changed places", "farthest_move_of_the_struck_atom_Å": 5.15, "most_kinetic_energy_of_another_atom_eV": 8.9, "fs": 376, "steps": 131, "drift_in_energy_as_percent_of_the_kick": -0.6}, {"kick_eV": 46.9, "outcome": "no damage: the crystal healed, after 2 S atoms had changed places", "farthest_move_of_the_struck_atom_Å": 5.71, "most_kinetic_energy_of_another_atom_eV": 9.2, "fs": 330, "steps": 131, "drift_in_energy_as_percent_of_the_kick": -0.8}, {"kick_eV": 51.4, "outcome": "damage (empty sites: 1 S; atoms between sites or sharing one: 1 S)", "farthest_move_of_the_struck_atom_Å": 6.92, "most_kinetic_energy_of_another_atom_eV": 9.5, "stored_energy_eV": 6.17, "fs": 1158, "steps": 320, "drift_in_energy_as_percent_of_the_kick": -1.2}], "course_of_the_weakest_damaging_kick_in_r²SCAN": {"kick_eV": 51.4, "columns": ["fs", "the struck atom's distance from its site, Å", "its kinetic energy, eV", "the cell's potential energy, eV"], "rows": [[3.88, 0.67, 46.32, 5.02], [5.25, 0.89, 41.32, 9.9], [8.29, 1.33, 29.29, 20.29], [11.81, 1.75, 25.59, 18.33], [17.3, 2.38, 24.4, 13.91], [26.81, 3.36, 12.18, 22.49], [38.92, 4.15, 11.05, 18.91], [58.26, 5.31, 7.59, 30.47], [87.22, 6.13, 0.7, 37.43], [134.12, 6.22, 1.12, 33.92], [197.11, 6.9, 0.17, 33.7], [296.11, 6.86, 0.17, 26.0], [442.21, 6.52, 0.05, 26.15], [665.53, 6.65, 0.09, 23.29], [992.02, 6.51, 0.04, 18.3]], "highest_potential_energy": {"eV": 38.4, "as_percent_of_the_kick": 75, "fs": 75.7, "the_struck_atom's_distance_from_its_site_Å": 6.03}, "most_kinetic_energy_of_another_atom": {"element": "Mo", "eV": 9.53, "fs": 17.3}, "closest_approaches_Å": {"Mo–Mo": 2.15, "Mo–S": 1.52, "S–S": 1.63}, "error_of_the_PAW_files_for_two_free_atoms_that_close_as_percent_of_the_kick": {"Mo–Mo": 0.1, "Mo–S": 0.5, "S–S": -0.4}}, "what_it_leaves_in_r²SCAN": {"kick_eV": 51.4, "the_struck_atom_ends": "on another site of its own element, 6.6 Å from its start", "empty_sites": [{"element": "S", "from_the_struck_atom's_site_Å": 0.0}], "atoms_out_of_place": 1, "those_atoms": [{"atom": "another S (number 5)", "moved_Å": 2.56, "nearest_site": "S", "from_that_site_Å": 1.34, "from_the_nearest_empty_site_or_its_periodic_image_Å": 5.22, "neighbours_Å": [["S", 1.86]]}], "atoms_that_took_a_like_atom's_site": 2, "stored_energy_eV": 6.17, "stored_as_percent_of_the_kick": 12}, "energies_by_method": {"about": "Single points in VASP, without spin, on the r²SCAN structures from the kick of 51.4 eV, each less the perfect cell's energy in the same method. They show how far the methods agree on the energies behind the threshold, and aren't thresholds themselves.", "potential_energy_of_its_highest_frame": {"r²SCAN": {"eV": 38.4}, "PBEsol": {"eV": 35.84, "percent_over_r²SCAN": -6.7}, "RPBE": {"eV": 36.75, "percent_over_r²SCAN": -4.3}, "HSE06": {"eV": 39.5, "percent_over_r²SCAN": 2.9}, "with_other_settings": {"r²SCAN on four k-points": {"eV": 38.28, "percent_over_r²SCAN": -0.3}}, "the_methods_agree_on_its_sign": true}, "energy_stored_in_the_relaxed_damage": {"r²SCAN": {"eV": 6.17}, "PBEsol": {"eV": 5.7, "percent_over_r²SCAN": -7.7}, "RPBE": {"eV": 6.0, "percent_over_r²SCAN": -2.8}, "HSE06": {"eV": 6.2, "percent_over_r²SCAN": 0.4}, "with_other_settings": {"r²SCAN on four k-points": {"eV": 6.16, "percent_over_r²SCAN": -0.3}}, "the_methods_agree_on_its_sign": true}, "spin": "In r²SCAN, a start from parallel moments on the atoms around the damage finds no lower state with spin."}, "projectiles_from_r²SCAN's_threshold_for_any_damage": {"about": "The least energy with which each could hand a free atom of this element 49.1 eV, in one head-on collision. These aren't a real ion's thresholds: it loses energy on its way in and pushes on several atoms at once, but in a compound can hand on more by way of another element's atom.", "ions_eV": {"H": 415.0, "He": 124.0, "B": 65.1, "F": 52.5, "Ar": 49.7, "As": 58.5, "Xe": 77.8}, "electron_keV": 486.0}, "structures": {"about": "Lengths are in Å, positions are Cartesian, and atoms are counted from 0.", "primitive_cell": {"symbols": ["Mo", "Mo", "S", "S", "S", "S"], "cell": [[3.1732, 0.0, 0.0], [-1.5866, 2.7481, 0.0], [0.0, 0.0, 12.4355]], "positions": [[0.0, 1.832, 3.1089], [1.5866, 0.916, 9.3266], [0.0, 1.832, 7.7709], [1.5866, 0.916, 4.6646], [1.5866, 0.916, 1.5531], [0.0, 1.832, 10.8823]]}, "struck_atom_of_the_primitive_cell": 2, "supercell_in_primitive_vectors": [[3, 2, -1], [2, 3, 1], [5, 0, 0]], "struck_atom_of_the_supercell": {"number": 2, "starts_at": [0.0, 1.832, 7.773]}, "supercell_after_the_kick_of_51.4_eV": {"symbols": ["Mo", "Mo", "S", "S", "S", "S", "Mo", "Mo", "S", "S", "S", "S", "Mo", "Mo", "S", "S", "S", "S", "Mo", "Mo", "S", "S", "S", "S", "Mo", "Mo", "S", "S", "S", "S", "Mo", "Mo", "S", "S", "S", "S", "Mo", "Mo", "S", "S", "S", "S", "Mo", "Mo", "S", "S", "S", "S", "Mo", "Mo", "S", "S", "S", "S", "Mo", "Mo", "S", "S", "S", "S", "Mo", "Mo", "S", "S", "S", "S", "Mo", "Mo", "S", "S", "S", "S", "Mo", "Mo", "S", "S", "S", "S", "Mo", "Mo", "S", "S", "S", "S", "Mo", "Mo", "S", "S", "S", "S", "Mo", "Mo", "S", "S", "S", "S", "Mo", "Mo", "S", "S", "S", "S", "Mo", "Mo", "S", "S", "S", "S", "Mo", "Mo", "S", "S", "S", "S", "Mo", "Mo", "S", "S", "S", "S", "Mo", "Mo", "S", "S", "S", "S", "Mo", "Mo", "S", "S", "S", "S", "Mo", "Mo", "S", "S", "S", "S", "Mo", "Mo", "S", "S", "S", "S", "Mo", "Mo", "S", "S", "S", "S"], "cell": [[6.3464, 5.4961, -12.4355], [1.5866, 8.2442, 12.4355], [15.8659, 0.0, 0.0]], "positions": [[0.0, 1.83, 3.12], [1.58, 0.93, 9.24], [1.53, 0.94, 14.14], [1.55, 0.9, 4.7], [1.6, 0.93, 1.59], [-1.61, 0.91, 12.65], [3.16, 1.83, 3.19], [4.76, 0.91, 9.28], [3.15, 1.84, 7.72], [4.76, 0.88, 4.72], [4.76, 0.95, 1.62], [3.15, 1.8, 10.84], [1.58, 4.58, 3.23], [3.15, 3.64, 9.3], [1.59, 4.55, 7.73], [3.1, 3.59, 4.83], [3.22, 3.71, 1.71], [1.55, 4.56, 10.84], [6.35, 1.83, 3.19], [7.94, 0.91, 9.28], [6.34, 1.84, 7.74], [7.95, 0.9, 4.7], [7.91, 0.93, 1.59], [6.35, 1.81, 10.85], [4.76, 4.51, 3.39], [6.35, 3.65, 9.31], [4.76, 4.57, 7.77], [6.41, 3.6, 4.83], [6.3, 3.71, 1.71], [4.75, 4.56, 10.86], [3.1, 7.37, 3.39], [4.76, 6.41, 9.32], [3.18, 7.31, 7.75], [4.76, 6.41, 4.92], [4.75, 6.41, 2.07], [3.17, 7.33, 10.86], [9.52, 1.83, 3.13], [11.11, 0.91, 9.18], [9.49, 1.85, 7.69], [11.11, 0.93, 4.67], [11.09, 0.92, 1.56], [9.56, 1.81, 10.8], [7.93, 4.58, 3.23], [9.53, 3.66, 9.27], [7.93, 4.58, 7.76], [9.56, 3.64, 4.71], [9.48, 3.69, 1.61], [7.96, 4.56, 10.85], [6.41, 7.37, 3.38], [7.94, 6.41, 9.32], [6.35, 7.31, 7.76], [8.02, 6.39, 4.82], [6.38, 7.34, -1.72], [6.35, 7.34, 10.86], [4.76, 10.08, 3.23], [6.35, 9.16, 9.28], [4.76, 10.04, 7.7], [6.37, 9.25, 4.82], [6.33, 9.1, 1.7], [4.77, 10.11, 10.81], [12.69, 1.84, 3.11], [14.33, 0.94, 9.19], [12.75, 1.85, 7.64], [14.27, 0.92, 4.66], [14.28, 0.92, 1.56], [12.68, 1.83, 10.69], [11.11, 4.58, 3.13], [12.72, 3.66, 9.21], [11.1, 4.6, 7.71], [12.69, 3.66, 4.67], [12.69, 3.68, 1.56], [11.14, 4.56, 10.81], [9.52, 7.33, 3.19], [11.12, 6.41, 9.29], [9.52, 7.32, 7.75], [11.13, 6.41, 4.7], [11.08, 6.42, 1.59], [9.54, 7.33, 10.86], [7.93, 10.09, 3.18], [9.53, 9.16, 9.29], [7.95, 10.05, 7.72], [9.54, 9.18, 4.71], [9.49, 9.15, 1.61], [7.94, 10.11, 10.82], [6.34, 12.83, 3.13], [7.95, 11.92, 9.21], [6.39, 12.85, 7.64], [7.94, 11.94, 4.69], [7.93, 11.89, 1.59], [6.34, 12.81, 10.69], [14.28, 4.58, 3.13], [15.88, 3.64, 9.25], [14.32, 4.56, 7.69], [15.82, 3.63, 4.71], [15.9, 3.69, 1.61], [14.3, 4.55, 10.81], [12.69, 7.33, 3.13], [14.29, 6.4, 9.27], [12.7, 7.33, 7.74], [14.25, 6.4, 4.7], [14.3, 6.42, 1.59], [12.71, 7.31, 10.84], [11.1, 10.08, 3.13], [12.7, 9.16, 9.3], [11.12, 10.07, 7.74], [12.69, 9.17, 4.68], [12.69, 9.16, 1.57], [11.11, 10.09, 10.84], [9.52, 12.83, 3.13], [11.11, 11.91, 9.27], [9.53, 12.86, 7.69], [11.1, 11.91, 4.68], [11.1, 11.91, 1.57], [9.51, 12.85, 10.81], [15.85, 7.33, 3.19], [17.45, 6.4, 9.29], [15.88, 7.33, 7.74], [17.36, 6.39, 4.83], [17.51, 6.43, 1.71], [15.87, 7.31, 10.84], [14.28, 10.08, 3.13], [15.87, 9.16, 9.3], [14.28, 10.07, 7.75], [15.84, 9.18, 4.72], [15.89, 9.15, 1.62], [14.28, 10.08, 10.86], [12.69, 12.82, 3.13], [14.28, 11.91, 9.29], [12.71, 12.82, 7.73], [14.27, 11.91, 4.68], [14.28, 11.91, 1.57], [12.69, 12.82, 10.84], [17.45, 10.09, 3.19], [19.04, 9.16, 9.29], [17.45, 10.06, 7.74], [19.01, 9.26, 4.82], [19.05, 9.1, 1.71], [17.47, 10.09, 10.84], [15.86, 12.83, 3.13], [17.46, 11.91, 9.26], [15.85, 12.82, 7.73], [17.44, 11.94, 4.7], [17.45, 11.89, 1.59], [15.89, 12.82, 10.83], [19.03, 12.83, 3.13], [20.63, 11.9, 9.19], [19.02, 12.8, 7.66], [20.62, 11.96, 4.7], [20.62, 11.87, 1.61], [19.07, 12.84, 10.77]]}}, "run_times": ["r²SCAN+rVV10 relaxation of the crystal's own cell in VASP (6 atoms): 153 s on 16 vCPUs (AMD EPYC).", "r²SCAN relaxation in VASP (150 atoms): 508 s on 32 vCPUs (AMD EPYC).", "a leg of a r²SCAN trajectory in VASP, 19 runs (150 atoms): 626 to 3,735 s each on 32 vCPUs (AMD EPYC, Intel Xeon).", "r²SCAN relaxation after a trajectory, in VASP (150 atoms): 1,043 s on 32 vCPUs (AMD EPYC).", "single points in VASP (r²SCAN, PBEsol, RPBE), 3 runs (150 atoms): 311 to 813 s each on 32 vCPUs (AMD EPYC, Intel Xeon).", "single point in VASP (r²SCAN), 4 runs (150 atoms): 217 to 1,323 s each on 32 vCPUs (AMD EPYC, Intel Xeon).", "single points in VASP (r²SCAN, HSE06), 3 runs (150 atoms): 2,389 to 3,087 s each on 32 vCPUs (AMD EPYC, Intel Xeon).", "r²SCAN single point in VASP, with Bader's charges by critic2 (150 atoms): 210 s on 32 vCPUs (AMD EPYC)."]}